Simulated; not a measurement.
{"property": "migration barrier of a dopant or an impurity", "host": "Al2O3", "host_structure": "θ-phase", "guest": "Au", "defect": "interstitial Au", "charge": -1, "unpaired_electrons": 0, "choice_of_charge": "A rough first look in r²SCAN tried the charges +3, +1 and −1. This one was taken as the lowest of those over part of the gap. It needn't be the stable one at a given Fermi level.", "definition": "The highest point of the lowest path that was found on which the guest can travel without end in at least one direction, counted from the defect's lowest form (a form is a relaxed local minimum), at a fixed charge and spin. As for diffusion in equilibrium, the path needn't pass through that form, though a guest that starts there has to get out of it first. The guest may take a host atom's site while that atom stays beside it (within 3.3 Å for the lowest form, unless the path has a lower one, and about 4.7 Å on the way, or 0.3 Å more in the larger cell). It leaves out the energy to form the defect, and any trapping at others.", "method": "Plane-wave PAW DFT in our DFT code, on the host's r²SCAN lattice, with the supercell fixed and all atoms free. Forms were relaxed from many starts and joined by climbing-image elastic bands, in r²SCAN at 420 eV, in 100 sites with one mean-value k-point. The search then went on from its low forms and hops in 240 sites with the Γ point. In all it took 191 relaxations and 164 bands in r²SCAN. r²SCAN's barrier is from single points on the deciding structures, at 520 eV with one mean-value k-point. HSE06's adds to each of those the change from r²SCAN to HSE06 in the 100-site cell, where both relaxed the forms and the bands. HSE06 had no search of its own. The barrier has no spin polarisation. Single points at 420 eV, with the searches' k-points, then tested the lowest form and the highest saddle against r²SCAN's triplet and, if that lay under 2.5 eV above, against a start with opposite spins. Warnings about magnetism can come from those. A charged cell has a uniform background, and no correction, which would nearly cancel in a barrier. There is no zero-point, thermal, spin–orbit or added dispersion term.", "known_errors": "Against measured barriers of interstitials, r²SCAN missed 13 in covalent semiconductors, mostly silicon, by 0.11 eV on average (at worst 0.75 too low); 5 of H, Li and He in TiO₂, SnO₂ and In₂O₃ by 0.42 eV on average (at worst 1.15 too low); and 10 loosely measured ones, most in nitrides, by 0.43 eV on average (at worst 1.15 too low). HSE06 did about as well. None was of a halogen or in HfO₂, ZrO₂ or Al₂O₃, and a measured barrier can include trapping or be along a harder direction. The search can miss a lower form or path. A second one, with other random starts and twice the effort, moved 3 of 97 barriers by over 0.1 eV. VASP, on the same structures, came within 0.02 eV of 18 r²SCAN barriers of closed-shell defects in hosts with a gap, on average, and 0.11 at worst.", "doubts": ["Some of these results are doubtful; see the notes after them."], "migration_barrier_eV": {"r2SCAN": 0.94, "HSE06": null}, "r2SCAN_barrier_is_for_travel": "along [0 1 0]", "why_null": {"HSE06": "In the smaller cell the highest point of its hop was an end that had to be held in place, so HSE06's change wasn't taken at a saddle."}, "directions": {"about": "These are r²SCAN's as relaxed, and those by extent count from form A. Directions and planes are in the conventional cell, and stand for their equivalents, which together may span more dimensions than one path does. All but the lowest had a lighter search, and so are upper bounds.", "r2SCAN_barriers_by_extent_of_travel_eV": {"along [0 1 0]": 0.93, "within the (2 0 -1) plane": 3.42, "in all three dimensions": 3.51}}, "path": {"about": "Structures and energies here are r²SCAN's as relaxed, before the final single points, and energies count from form A. A letter stands for all of a form's copies by symmetry, and a hop may be taken either way. Up to five of the lowest forms are listed, with those on the path. Other atoms than those named may lie well off their sites.", "forms": {"A": {"r2SCAN_energy_eV": 0.0, "is": "Au 0.7 Å from a site of O, with a displaced O atom 3.0 Å from it. Nearest to the guest are 5 Al at 2.34 to 2.78 Å and 5 O at 2.60 to 2.90 Å."}, "B": {"r2SCAN_energy_eV": 0.4, "is": "Au between the sites, with a displaced O atom 2.2 Å from it. Nearest to the guest are 1 O at 2.20 Å, 5 Al at 2.39 to 2.51 Å and 4 O at 2.54 to 2.56 Å."}, "C": {"r2SCAN_energy_eV": 0.69, "is": "Au 0.6 Å from a site of O, with a displaced O atom 3.2 Å from it. Nearest to the guest are 4 Al at 2.40 to 2.69 Å and 6 O at 2.49 to 2.99 Å."}, "D": {"r2SCAN_energy_eV": 0.79, "is": "Au between the sites. Nearest to the guest are 4 O at 2.25 to 2.54 Å, 3 Al at 2.30 to 2.45 Å and 1 Al at 2.67 Å."}, "E": {"r2SCAN_energy_eV": 0.93, "is": "Au between the sites. Nearest to the guest are 2 Al at 2.26 to 2.33 Å, 4 O at 2.33 to 2.44 Å and 2 Al at 2.55 to 2.58 Å."}}, "hops": [{"hop": 1, "between": ["E", "B"], "largest_moves": "Au by 1.4 Å", "r2SCAN_energies_along_it_eV": [0.93, 0.91, 0.84, 0.72, 0.5, 0.4], "is_the_highest": true}], "a_sequence_of_hops_that_repeats": [1, 1], "at_the_highest_saddle": "Nearest to the guest are 2 Al at 2.26 to 2.33 Å, 4 O at 2.33 to 2.44 Å and 2 Al at 2.55 to 2.58 Å.", "r2SCAN_top_of_the_lowest_path_found_that_passes_through_A_as_relaxed_eV": 1.36}, "r2SCAN_as_relaxed_by_sites_in_the_supercell_eV": {"100": 0.95, "240": 0.94}, "structures": {"about": "The cells are the host's r²SCAN ones. The atoms are those within 4.5 Å of the guest, in Å from it, as r²SCAN relaxed them. The saddle needn't lie beside the lowest form.", "space_group": "C2/m (12)", "conventional_cell_ang": [[11.807, 0.0, 0.0], [0.0, 2.909, 0.0], [-1.365, 0.0, 5.451]], "supercell_ang": [[2.729, 8.728, -10.903], [2.729, -8.728, -10.903], [-13.171, 0.0, 5.451]], "lowest_form": ["Au 0.00 0.00 0.00", "Al 1.23 -0.03 2.00", "Al 1.03 -1.63 -1.51", "Al 1.14 1.49 -1.64", "O -2.05 1.17 1.08", "O -1.86 -1.53 0.98", "Al -2.02 1.55 -0.68", "O -0.81 1.42 -2.11", "O -0.89 -1.54 -2.03", "Al -2.23 -1.47 -0.77", "O -0.28 -0.09 2.88", "O -0.84 2.87 0.14", "O 1.15 -0.08 -2.80", "O 1.96 1.50 1.78", "O 0.67 -3.00 -0.27", "O 2.04 -1.55 1.82", "Al -2.24 -0.12 2.25", "Al 0.82 2.84 1.20", "O -3.05 0.04 -1.08", "O 1.41 2.90 -0.49", "O 2.81 -1.54 -1.04", "O 2.90 1.26 -1.23", "Al 1.05 -2.95 1.45", "Al -0.72 -0.03 -3.41", "Al 3.81 -0.11 -0.76", "O -0.33 2.84 2.70", "Al -1.99 2.89 1.79", "O -0.25 -2.95 2.70", "Al -2.10 -2.99 2.08", "O 4.12 -0.05 0.96", "O 1.12 -2.99 -2.78", "O 1.18 2.87 -2.92", "O -3.10 2.90 -1.07", "Al -0.51 1.40 4.13", "O -3.13 -2.95 -1.07", "O -2.28 1.27 3.58", "Al -0.43 -1.50 4.15", "O -2.27 -1.56 3.50", "O -4.05 -0.12 1.87"], "highest_saddle": ["Au 0.00 0.00 0.00", "Al -2.11 -0.03 -0.80", "Al 1.79 -0.03 -1.49", "O 1.68 1.60 -0.25", "O 1.64 -1.64 -0.25", "O -0.80 -0.03 -2.23", "O -2.19 -0.03 1.09", "Al 1.50 1.41 1.51", "Al 1.49 -1.46 1.51", "O 2.47 -0.03 1.86", "O 0.14 1.45 2.76", "O 0.14 -1.49 2.75", "Al -1.77 1.48 2.15", "Al -1.77 -1.52 2.15", "O -1.37 2.89 0.98", "O -2.79 1.54 -1.09", "O -1.37 -2.94 0.98", "O -2.79 -1.59 -1.09", "Al -1.71 2.86 -0.74", "Al -1.71 -2.92 -0.74", "O 1.58 1.38 -2.75", "O 1.58 -1.43 -2.76", "O -0.39 2.86 -1.97", "O -0.40 -2.91 -1.97", "Al 1.51 2.95 -1.40", "Al 1.50 -3.00 -1.40", "Al -0.33 1.39 -3.36", "Al -0.33 -1.45 -3.36", "O 3.50 -0.03 -1.11", "O -1.84 -0.02 3.52", "Al -0.01 -0.02 4.10", "O 2.41 2.90 1.86", "O 2.41 -2.95 1.86", "O -3.61 1.60 1.94", "O -3.61 -1.65 1.94", "Al -4.20 -0.02 1.50"]}, "notes_on_the_results": {"doubts": ["In r²SCAN a form with the displaced host atom further from the guest, or the host further rearranged, lies up to 0.5 eV below the lowest compact form. It isn't the zero here, so the barrier may be too low by that much, or the defect may break up before it travels."]}, "warnings_in_any_run_including_those_set_aside": {"cutoff_below_recommended": "The cutoff of 420 eV is below the recommended 500 eV.", "lost_moment": "An atom or the cell lost its initial magnetic moment.", "neb_end_point": "The first end point has a residual force of 0.687 eV/Å, so the barrier from this end point is underestimated.", "barrier_in_doubt": "The path is highest at an end point, so it has no barrier, to the accuracy of force_tolerance."}, "run_times": ["a first look at one charge, with several r²SCAN relaxations side by side, in our DFT code (101 atoms): 251 s on 16 vCPUs (AMD EPYC).", "a stretch of the search, which is many r²SCAN relaxations and elastic bands, in our DFT code, 3 runs (101 to 241 atoms): 3,693 to 6,123 s each on 16 vCPUs (AMD EPYC).", "r²SCAN single point, in our DFT code, 2 runs (101 atoms): 15 to 16 s each on 16 vCPUs (AMD EPYC).", "r²SCAN single point, at the higher cutoff and on the finer mesh, in our DFT code, 3 runs (241 atoms): 31 to 38 s each on 16 vCPUs (AMD EPYC).", "relaxations in r²SCAN and then in HSE06, in our DFT code (101 atoms): 69 s on 16 vCPUs (AMD EPYC).", "elastic bands in r²SCAN and then in HSE06, with their ends' relaxations, in our DFT code, 2 runs (101 atoms): 266 to 274 s each on 16 vCPUs (AMD EPYC).", "HSE06 single point, in our DFT code (101 atoms): 40 s on 16 vCPUs (AMD EPYC).", "r²SCAN single points that test a closed shell against spin-polarised states, in our DFT code, 3 runs (101 to 241 atoms): 41 to 120 s each on 16 vCPUs (AMD EPYC)."]}